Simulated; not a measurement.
{"formula": "TaO2I", "space_group": "Cmcm", "property": "refractive index and optical absorption", "method": {"name": "r²SCAN+rVV10 by independent particles, moved to HSE06's gap, without excitons, local fields, phonons or spin–orbit coupling", "program": "dft", "known_error": "In our tests on 54 crystals with direct gaps over 1.2 eV, it missed the refractive index measured below the gap by 3% on average, while Abbe numbers were about a quarter too high, and absorption near the edge was often only half the measured."}, "notes": ["Local fields would lower the index and the absorption most for light polarised perpendicular to its layers. In our tests on four layered semiconductors, that index less the one within the layers was 0.2 to 0.6 too high, so a large birefringence may be half the real one, and a small one many times too small or of the wrong sign. If p, d or f levels of I form a band edge, spin–orbit coupling mixes them, which can brighten a weak or forbidden transition, though not one that parity forbids, and can shrink the spread between polarisations.", "The onsets share the error of HSE06's gap. We have no test on such crystals, and in our tests on other compounds of early transition metals HSE06 was usually wider than the measured gap, mostly an edge of absorption, by 0.4 to 1.0 eV."], "caution": "Some of these results are doubtful; see the notes after them.", "structure": {"cell": {"a": 3.841, "b": 20.999, "c": 3.777}, "sites": [["Ta", "4c", 0, 0.0662, 0.25], ["O", "4c", 0, 0.5731, 0.25], ["O", "4c", 0, 0.9685, 0.25], ["I", "4c", 0, 0.8257, 0.25]], "relaxed_in": "r²SCAN+rVV10", "starting_structure": "a calculated one from the Alexandria database"}, "values": {"refractive_index_at_long_wavelengths": 2.46, "electronic_permittivity": 6.03, "refractive_index_at_589_nm": 2.93, "refractive_index_at_589_nm_by_polarisation": {"along a": 2.82, "along b": 3.12, "along c": 2.85}, "birefringence_at_long_wavelengths": 0.01, "birefringence_at_589_nm": 0.294, "abbe_number": null, "onset_of_direct_absorption_at_1_per_μm_eV": 2.02, "onset_above_band_gap_eV": 0.49, "onset_of_direct_absorption_at_10_per_μm_eV": 2.27, "direct_absorption_at_589_nm_per_μm": 6.9, "efficiency_of_an_ideal_solar_cell_0.5_μm_thick_by_direct_absorption_percent": 16.6}, "ground_state": {"method": "r²SCAN+rVV10", "program": "dft", "energy_above_hull_meV_per_atom": 0, "magnetic_order": "none"}, "notes_on_the_results": {"notes": ["Every transition is moved up by 0.60 eV, which makes the least direct gap 1.85 eV, as in HSE06. The band gap in HSE06 is 1.53 eV, and without phonons nothing is absorbed between the two.", "The transition across r²SCAN+rVV10's least direct gap, at Γ, is forbidden or nearly so: its Kane energy 2|p|²/m is under 0.01 eV. The first transition at that point whose mean Kane energy is 1 eV or more lies 2.31 eV higher.", "Some polarisation reaches 1 per μm at 1.99 eV, and at 2.14 eV all of them do, a spread of 0.15 eV. By axis, it is first reached at 2.14 eV along a, 2.05 eV along b and 1.99 eV along c.", "Up to 9 eV, the mean ε₂, smoothed by 0.1 eV, has peaks of 2.2 at 2.3 eV, 3.6 at 4.2 eV and 7.6 at 5.9 eV.", "Light of 589 nm lies above the direct gap, so the index there is the real part of a complex one, which we haven't tested and which can change fast with the wavelength. The mean index doesn't rise from 656 nm to 486, where it is 2.73 and 2.61, so it has no Abbe number.", "Sunlight (AM1.5G) offers 28.1 mA/cm² above the band gap of 1.53 eV, of which a film 500 nm thick on a mirror, with no reflection at its front, absorbs 14.9 by direct transitions. With only the radiative loss of a perfect absorber with that gap, a film's efficiency would be 16.6%. With so indirect a gap a real film also absorbs with a phonon's help, as silicon does, and could be far more efficient.", "Spin–orbit coupling, which is left out, narrows the least direct gap by 0.17 eV, and may move the onsets by as much. The absorption at 589 nm could then be much stronger.", "The remaining notes are on the crystal's structure and ground state.", "At its size, the gap in r²SCAN+rVV10 is typically 20 to 40% too narrow, by our tests, and can be under half the real one."]}, "run_times": {"this_property": ["HSE06 single point with band energies (8 atoms, 100 k-points, bands at 4 k-points): 15 s on 16 vCPUs (AMD EPYC).", "r²SCAN+rVV10 single point with independent-particle optics (8 atoms, 200 k-points, 100-point k-mesh for the optics, 83 bands, k·p interpolation between the k-points): 76 s on 4 vCPUs (Intel Xeon).", "r²SCAN+rVV10 single point with independent-particle optics (8 atoms, 200 k-points, 1 k-point for the optics, 22 empty bands): 29 s on 4 vCPUs (Intel Xeon).", "Together these used 11 vCPU-minutes."]}}